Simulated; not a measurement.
{"capacitor": "A film of wurtzite Al₀.₆₇Sc₀.₃₃N (0001), 8 cation planes thick, at the polar bulk's lattice, between Ru-ended RuAl(001) electrodes", "model": "It's a periodic stack at 0 K, which starts as one domain with abrupt, coherent interfaces, though the search may move their outermost anions. One slab of the electrode joins the film's top to the next image's bottom, which shorts the capacitor. The cell's area is 82.9 Å², each plane has 9 of the film's cations, and the electrodes are strained onto it. The alloy is one ordered arrangement, with the same composition in every layer, and its rarer cations in zigzag chains of neighbours across the film, so its gap can differ from a random alloy's. Unless a change is named, the film starts stoichiometric, in whole bilayers. Polarisation is counted from the flat, layered form's, so it points to the metal-polar face.", "method": "Plane-wave PAW DFT in VASP 6.6.1 at 520 eV, with 3 irreducible k-points, Gaussian smearing of 0.15 eV and no spin. For each face the learned potential PET-MAD proposed structures, from a basin-hopping search of the registry and the outermost atoms' places, at one orientation of the electrode. Where it found several low ones, they were ranked by three DFT steps each, in a film of 6 cation planes whose middle was held as in the bulk. The whole stack's atoms and its third cell vector were then relaxed in r²SCAN+rVV10, with PET-MAD proposing the steps. Every other method is a single point on that structure. A barrier is the distance from the Fermi level to the film's band edge, extrapolated to its outermost cations along the straight line of the electrostatic potential at its middle's atoms, whose slope is the field. In a polar (001) fluorite that line is fitted with a tail from each face, which falls to 31% a plane, so its field is the one that the middle would have without the faces' distortions. r²SCAN+rVV10's edges are those of a crystal that repeats the film's middle, on a Γ-centred mesh and without spin–orbit coupling. Each other method's edges are those, moved by its difference from r²SCAN+rVV10 in the bulk. r²SCAN+rVV10, PBEsol, LDA and RPBE, whose gaps are too small, are each self-consistent in the whole stack, as is TASK, whose gap is wider. The values with HSE06's edges keep r²SCAN+rVV10's potential and Fermi level in the stack. The polarisation is the Berry phase of the crystal that repeats the middle, and the displacement field adds the electrons' response to the film's field, by PBEsol's optical permittivity. A layer's offset is null where it lacks a fifth or more of the bulk's anions. A contact is a pair within 1.2 times the sum of its covalent radii, and isn't a bond where anions lie between two metals.", "known_errors": "These ideal interfaces miss our marks against measured ones, which are rough, oxidised and full of defects. Our 52 barriers with HSE06's edges are a mean of 0.6 eV (28%) off, counting three that we couldn't calculate as wholly wrong, and their changes between electrodes 0.47 eV (94%), with 71% of signs right. In GaN the Fermi level always came out too near the valence band, by up to 1.2 eV. In our own tests, HSE06 in the whole stack differed from its edges alone by a mean of 0.15 eV, and by up to 0.7 (25%). An electrode twice as thick moved two stacks' barriers by up to 0.07 eV (3%), and Quantum ESPRESSO matched VASP's PBEsol barriers to a mean of 0.01 eV (under 1%). The barriers' changes on switching also miss our mark. Eight are a mean of 0.7 eV (130%) from measured ones, which is worse than guessing no change. SrRuO₃'s screening length on BaTiO₃ is 2.1 and 3.4 times two measured ones. An electrode twice as thick moved two stacks' changes by 0.05 eV (14 and 10%). Faces of nearly the same energy can have very different barriers, and the search can miss a lower one. Between HfO₂, Hf₀.₅Zr₀.₅O₂ and ZrO₂ on one electrode, beyond the usual shift between those films, 30% of the barriers differed by over 0.25 eV (14% of their mean), and the worst by 2.5 eV, which can reverse the change on switching. So such a difference may come from the face that was found, and not from the film or electrode.", "numerical_checks": "The relaxation took 8 DFT points, and left a largest force of 0.041 eV/Å. A single point with spin, repeated with a tighter tolerance as it hadn't settled, ended with moments of up to 0.18 µB, on Ru, and an energy 0.010 eV a cell lower. A finer k-mesh moves PBEsol's barriers by up to 0.011 eV (0.4% of its gap), and the voltage across the film from -0.564 to -0.559 V (by 1%). Spin moves r²SCAN+rVV10's barriers by up to 0.007 eV (0.2% of its gap), and the voltage across the film from -0.639 to -0.646 V (by 1%).", "doubts": ["The electrode is strained by up to 5.5%."], "the_film's_bulk": {"lattice": "stress-free", "atoms_in_its_cell": 12, "that_cell's_r²SCAN+rVV10_edges_A": [5.636, 5.657, 4.96], "angles_deg": [90.0, 90.0, 119.9], "gaps_eV": {"r²SCAN+rVV10": 3.28, "PBEsol": 2.8, "LDA": 2.75, "RPBE": 2.94, "TASK": 3.93, "HSE06": 4.2}, "the_polar_phase's_r²SCAN+rVV10_polarisation_across_the_film_uC_per_cm2": 106.3, "its_PBEsol_optical_permittivity": 5.7}, "the_electrodes": {"crystal": "CsCl-type RuAl", "face": "Ru-ended RuAl(001)", "r²SCAN+rVV10_bulk_a_b_c_A": [2.981, 2.981, 2.981], "principal_strains_to_fit_the_film_percent": [-1.3, -5.5], "atomic_planes": 7, "atoms_in_its_first_plane": {"Ru": 10}}, "on_switching": {"about": "The downward state is the upward one inverted. Each polarity has its own lowest interfaces, so these include any change in their bonding or registry, which a real electrode may not follow. The effective screening length is ε₀ times the barrier's change over the displacement field's, and is negative where that bonding outweighs the imperfect screening.", "either_electrode": {"electron_barrier_with_the_polarisation_pointing_away_less_towards_it_eV": {"r²SCAN+rVV10": 0.64, "PBEsol": 0.56, "LDA": 0.56, "RPBE": 0.58, "TASK": 0.67, "the_methods_agree_in_sign": "yes", "PBEsol_on_a_finer_k-mesh": 0.56, "r²SCAN+rVV10_with_spin": 0.65}, "r²SCAN+rVV10_effective_screening_length_A": 0.028}}, "polarised_upwards": {"outcome": "It stays polar, with 96% of the bulk's polarisation across its middle.", "between_the_outermost_cation_planes_A": 17.26, "barriers_at_the_bottom_and_top_eV": {"HSE06's edges on r²SCAN+rVV10's line-up": {"for_electrons": [1.76, 1.12], "for_holes": [2.31, 2.94]}, "r²SCAN+rVV10": {"for_electrons": [1.42, 0.78], "for_holes": [1.73, 2.37]}, "PBEsol": {"for_electrons": [1.15, 0.58], "for_holes": [1.52, 2.08]}, "LDA": {"for_electrons": [1.11, 0.55], "for_holes": [1.5, 2.07]}, "RPBE": {"for_electrons": [1.25, 0.66], "for_holes": [1.56, 2.15]}, "TASK": {"for_electrons": [1.82, 1.15], "for_holes": [1.98, 2.65]}, "PBEsol_on_a_finer_k-mesh": {"for_electrons": [1.14, 0.58], "for_holes": [1.53, 2.09]}, "r²SCAN+rVV10_with_spin": {"for_electrons": [1.42, 0.78], "for_holes": [1.73, 2.38]}}, "upward_field_in_the_film_MV_per_cm": {"r²SCAN+rVV10": -3.7, "PBEsol": -3.3, "LDA": -3.3, "RPBE": -3.4, "TASK": -3.9}, "r²SCAN+rVV10_in_the_middle": {"upward_polarisation_of_its_structure_at_no_field_uC_per_cm2": 102.5, "upward_displacement_field_uC_per_cm2": 100.6, "strain_across_the_film_percent": -0.3}, "r²SCAN+rVV10_cation_planes_from_the_bottom": {"height_A": [0.0, 2.48, 4.95, 7.42, 9.89, 12.37, 14.82, 17.26], "cations'_offset_above_their_layer's_anions_A": [0.47, 0.48, 0.48, 0.48, 0.48, 0.48, 0.47, 0.48], "that_offset_in_the_bulk_A": [0.5, 0.5, 0.5, 0.5, 0.5, 0.5, 0.5, 0.5], "states_at_the_Fermi_level_per_eV_and_cation": [0.043, 0.0049, 0.00051, 0.0001, 0.00017, 0.00088, 0.0083, 0.034], "cations'_mean_Bader_charge_e": [2.2, 2.23, 2.23, 2.22, 2.23, 2.22, 2.22, 2.12]}, "r²SCAN+rVV10_interfaces": {"bottom": {"outermost_cations_to_the_electrode's_first_plane_A": 2.38, "that_plane's_buckling_A": 0.22, "outermost_non-metals'_heights_beyond_those_cations_A": {"N": [0.16, 0.17, 0.43, 0.5, 0.51, 0.51, 0.52, 0.69, 0.7]}, "contacts_from_the_film_to_the_electrode": [{"pair": "N–Ru", "per_nm2": 14.5, "shortest_and_mean_A": [2.01, 2.16]}, {"pair": "Al–Ru", "per_nm2": 15.7, "shortest_and_mean_A": [2.59, 2.97]}, {"pair": "Sc–Ru", "per_nm2": 14.5, "shortest_and_mean_A": [2.69, 3.15]}], "Bader_charge_of_the_electrode's_nearer_half_e_per_nm2": 1.69, "outermost_non-metals'_mean_Bader_charges_e": {"N": -1.91}, "search": "PET-MAD relaxed 192 structures, and DFT tried 3. In J/m² over the chosen one they had 0.00, 0.24, 0.32 in r²SCAN+rVV10, roughly, and 0.00, 0.25, 0.27 on PET-MAD."}, "top": {"outermost_cations_to_the_electrode's_first_plane_A": 1.93, "that_plane's_buckling_A": 0.31, "outermost_non-metals'_heights_beyond_those_cations_A": {"N": [-0.51, -0.51, -0.5, -0.5, -0.49, -0.48, -0.47, -0.46, -0.37]}, "contacts_from_the_film_to_the_electrode": [{"pair": "N–Ru", "per_nm2": 10.9, "shortest_and_mean_A": [2.34, 2.43]}, {"pair": "Al–Ru", "per_nm2": 24.1, "shortest_and_mean_A": [2.43, 2.67]}, {"pair": "Sc–Ru", "per_nm2": 14.5, "shortest_and_mean_A": [2.52, 2.96]}], "Bader_charge_of_the_electrode's_nearer_half_e_per_nm2": -4.49, "outermost_non-metals'_mean_Bader_charges_e": {"N": -2.14}, "search": "PET-MAD relaxed 192 structures, and DFT tried 2. In J/m² over the chosen one they had 0.00, 0.03 in r²SCAN+rVV10, roughly, and 0.00, 0.03 on PET-MAD."}}, "r²SCAN+rVV10_structure": {"formula": "Sc24N72Al78Ru40", "cell_A": [[5.636, 0.0, 0.0], [-2.818, 14.715, 0.0], [1.306, 4.411, 30.859]], "only_these_atoms_are_printed": "those from 0.7 Å inside the outermost cations' planes to 3.7 Å outside", "atoms_x_y_z_A": "Ru 1.69 5.61 -2.46; Ru 1.69 14.00 -2.46; Ru -1.10 11.09 -2.45; Ru -1.09 8.54 -2.45; Ru 1.72 2.31 -2.41; Ru 4.53 2.59 -2.40; Ru -1.05 14.56 -2.35; Ru 4.59 5.04 -2.34; Ru 1.72 8.47 -2.25; Ru 1.72 11.16 -2.24; N 1.77 6.77 -0.70; N 1.77 12.85 -0.69; N 1.78 3.07 -0.52; N -1.01 8.03 -0.51; N 4.60 1.84 -0.51; N -1.01 11.59 -0.50; N 2.03 9.81 -0.43; N -0.78 14.68 -0.17; N -0.77 4.94 -0.16; Sc 5.59 0.03 -0.12; Sc 2.77 4.88 -0.11; Sc -0.02 9.81 -0.04; Al 0.04 6.61 0.02; Al 0.04 13.02 0.02; Al 2.87 8.13 0.04; Al 2.87 11.49 0.04; Al 0.03 3.26 0.07; Al 2.85 1.65 0.07; N 5.43 0.15 16.75; N 2.81 1.69 16.75; N -0.01 3.22 16.76; N 2.61 4.76 16.76; N 0.16 6.76 16.77; N 0.16 12.86 16.77; N 3.00 11.73 16.79; N 2.99 7.91 16.80; N -0.11 9.81 16.89; Sc -0.98 14.57 17.18; Sc 4.65 5.05 17.18; Sc 2.03 9.83 17.19; Al 1.91 6.42 17.23; Al 1.91 13.21 17.23; Al 4.60 1.77 17.24; Al 1.78 3.13 17.25; Al -0.89 8.19 17.41; Al -0.89 11.44 17.42; Ru 0.04 3.63 19.11; Ru 0.00 0.62 19.12; Ru 2.87 1.27 19.12; Ru 2.81 4.29 19.12; Ru 0.28 12.87 19.17; Ru 0.27 6.75 19.18; Ru 0.17 9.80 19.21; Ru 3.10 12.42 19.22; Ru 3.10 7.20 19.23; Ru 3.19 9.78 19.43; Al -1.22 14.20 20.67; Al 4.43 5.41 20.67; Al 1.52 2.46 20.72; Al 4.35 2.42 20.73; Al 1.57 11.28 20.79; Al 1.55 5.42 20.80; Al 1.57 14.20 20.80; Al 1.56 8.32 20.81; Al -1.09 11.32 20.87; Al -1.09 8.28 20.89"}}, "run_times": ["r²SCAN+rVV10 relaxation of the film's bulk crystal in VASP (12 atoms): 1,844 s on 32 vCPUs (AMD EPYC).", "r²SCAN+rVV10, PBEsol, LDA, RPBE, TASK band edges of the film's bulk crystal in VASP (12 atoms): 82 s on 32 vCPUs (Intel Xeon).", "HSE06 band edges of the film's bulk crystal in VASP (12 atoms): 927 s on 32 vCPUs (AMD EPYC).", "r²SCAN+rVV10 Berry phases and PBEsol optical permittivity of the film's bulk crystal in VASP (12 atoms): 672 s on 32 vCPUs (AMD EPYC).", "r²SCAN+rVV10 relaxation of an electrode's bulk crystal in VASP (2 atoms): 301 s on 16 vCPUs (AMD EPYC).", "search for an interface's structure with the learned potential PET-MAD, 2 runs (142 atoms): 551 to 664 s each on 32 vCPUs (AMD EPYC).", "first relaxation of a capacitor with the learned potential PET-MAD, 5 runs (178 to 214 atoms): 13 to 84 s each on 8 vCPUs (AMD EPYC, Intel Xeon).", "r²SCAN+rVV10 relaxation of a capacitor in VASP, with steps from PET-MAD, 5 runs (178 to 214 atoms): 2,889 to 11,573 s each on 32 vCPUs (AMD EPYC).", "r²SCAN+rVV10 single point of a capacitor in VASP, with Bader charges by critic2 (214 atoms): 1,925 s on 32 vCPUs (AMD EPYC).", "PBEsol, LDA, RPBE single points of a capacitor in VASP (214 atoms): 2,036 s on 32 vCPUs (AMD EPYC).", "PBEsol single point of a capacitor in VASP (214 atoms): 1,749 s on 32 vCPUs (AMD EPYC).", "r²SCAN+rVV10 single point of a capacitor with spin in VASP (214 atoms): 5,324 s on 32 vCPUs (AMD EPYC).", "tighter r²SCAN+rVV10 single point of a capacitor with spin in VASP (214 atoms): 6,144 s on 32 vCPUs (Intel Xeon).", "TASK single point of a capacitor in VASP (214 atoms): 1,981 s on 32 vCPUs (AMD EPYC).", "r²SCAN+rVV10 band edges and Berry phase of a crystal that repeats the film's middle in VASP (12 atoms): 106 s on 32 vCPUs (AMD EPYC)."]}